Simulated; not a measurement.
{"step": "Ru(C2H5)Cp(CO)2* → RuCp(CO)2* + C2H5*", "covered_by": "C2H5*, 5 in the cell, or 3.1 a nm²", "abbreviations": {"Cp": "cyclopentadienyl, C5H5"}, "face": "Ru(0001)", "about": "Part of a network of reactions for the thermal atomic layer deposition of Ru on itself. The slab was cut from the crystal at rev-vdW-DF2's lattice (a = 2.711, c = 4.276 Å), and is 6.4 Å thick, with its lowest 50% of atoms held. In rev-vdW-DF2's tests of this slab with Cl, CO and an adatom, a finer k-mesh than the energies' moved an energy of adsorption by up to 0.01 eV (0.5%), a wider cell (where the site was the same) by 0.01 eV (0.6%), and more held layers by 0.07 eV (3.3%), where the percentages are of those energies' mean size.", "method": "Plane-wave PAW DFT in our DFT code. rev-vdW-DF2 made the structures and vibrations, from starts that learned potentials proposed, and r²SCAN+rVV10, optB88-vdW and RPBE are single points on those structures. optB88-vdW is close kin to rev-vdW-DF2, so their agreement shows little. RPBE has no dispersion, so it binds large fragments too weakly, to the slab and to each other. A star marks what is adsorbed. Energies are electronic, with no zero-point energy unless they say so. PET-MAD ran with D3 dispersion. The slab is Ru100, with its lowest 50 atoms held, in a cell of 1.59 nm² by 25 Å, with a dipole correction. Its k-mesh is 2×2 shifted for structures and 3×3 shifted for energies, which are extrapolated from a Gaussian smearing of 0.2 eV. Each energy had a search for lower electronic states. rev-vdW-DF2's also tested for a magnet, and the other methods have spin only where it found one. In a bond or a structure the slab's atoms are marked (s) and the layer's (l), and z is from the slab's highest atom under the layer alone. Atoms count as bonded within 1.22 times the sum of their covalent radii plus 0.1 Å, and hollows of different stacking aren't told apart. Wavenumbers are with the slab held still, so by the reduced mass the stretch of a bond to one of its atoms is too low, by up to about half where that atom is much the lighter. The layer is held still too, so the stretch of a heavy atom's bond to one of its light atoms can be several times too low. The layer's copies are spectators, and whatever the equation names is added to them. Every structure has that same count, which stay whole on the slab but are arranged anew, and its energy is taken against the layer alone, as its own search arranged it, which needn't be the lowest way. What is added can squeeze the spectators into the rest of a small cell, which can cost more than on a wide face at this coverage. Only a metal atom that is added, bare or in a complex, may bond to spectators, and not if one of its ligands is their like. Any other bond to one counts as another species, and so as another step. Whether such a layer would form, or last at a process's temperature, isn't tested here. Each reactant and product is at its lowest found, in a cell of its own with the whole layer. But Ru(C2H5)Cp(CO)2* was sought by landing the free molecule, so a lower form may lie behind a barrier. A path may pass through such a form, and the values still count from the given one.", "the_layer_alone_in_rev-vdW-DF2": {"copies_by_their_bonds": {"C to 3 Ru; H to 1 Ru (×2)": 4, "C to 2 Ru; H to 1 Ru": 1}}, "search": "The learned potential PET-MAD began 18 scans and 40 guesses with the bonds half made, tried tops in 112 further arrangements of the spectators, and refined the lowest. DFT tried 3 of its lowest paths, and a lower one may exist. Moves between sites, of the spectators too, are taken to be faster than the step.", "known_errors": ["Against 15 barriers of small molecules on Ru, Rh, Ir and NiAl, derived from measurements (three are those of functionals that match molecular beams, one of them RPBE), the mean absolute error was 0.41 eV (46% of the mean size) in rev-vdW-DF2, 0.50 (55%) in r²SCAN+rVV10, 0.35 (39%) in optB88-vdW and 0.16 (18%) in RPBE. On average rev-vdW-DF2 put the 7 from the gas 0.56 eV (77%) too low, the 5 splittings on the surface 0.29 eV (31%) too low and the 3 recombinations 0.28 eV (22%) too high. In rev-vdW-DF2, 29 differences between them of over 0.2 eV (0.87 on average) were 58% off, and 86% had the right sign. So rev-vdW-DF2 missed our pass mark (0.2 eV and 25%, with differences under 50% off and 85% right in sign). RPBE met it. Trends between faces are barely tested. No measured case had a halogen, a precursor or a large ligand, or was on Mo or a silicide.", "In all 26 whole reactions that were checked against tabulated enthalpies (of metal halides, carbonyls and RuO₄), all four methods put the way from the gaseous precursor to the film too far uphill, by a mean 1.6 to 1.9 eV a molecule (47% to 57% of the mean size). Their spread doesn't show this error, and how it's shared among the steps is unknown.", "That check is of clean faces. Among spectators only two values were checked, water's binding among O on Ru and CO's barrier to burning among O on Rh (with 0.44 of a layer, against the measured 0.5), and the mean absolute error was 0.18 eV (20% of the mean size) in rev-vdW-DF2, 0.33 (37%) in r²SCAN+rVV10, 0.18 (21%) in optB88-vdW and 0.27 (30%) in RPBE. These are too few for a pass.", "A lower arrangement may exist. A fragment that is no step's reactant has seldom had such a start.", "Of 161 random states and tops on covered faces, a search twice as long from another seed found one lower by over 0.1 eV for 29 (18%), by 1.12 eV at most, and only a higher one for 25. It found one for 1 of the 2 that had none.", "In 14 random cases with no spin in the narrower cells, VASP's r²SCAN+rVV10 gave the saddles' heights over their two ends within 0.008 eV of this program's on average (1.0% of their mean size), and 0.04 eV at worst."], "outcome": "The top is a saddle that was converged on DFT's forces, with a negative curvature along its mode. DFT relaxations from its two sides gave the structures before and after it. Those could stop at 0.05 eV/Å, so either may be a shelf and no true minimum.", "top_above_the_reactants_eV": {"covered": {"rev-vdW-DF2": 0.89, "r²SCAN+rVV10": 0.95, "optB88-vdW": 0.72, "RPBE": 0.91, "range": "0.23 eV, 27% of their mean size (0.23 eV without RPBE)"}, "clean": {"rev-vdW-DF2": 0.44, "r²SCAN+rVV10": 0.4, "optB88-vdW": 0.49, "RPBE": 0.65}}, "top_above_the_free_molecule_eV": {"covered": {"rev-vdW-DF2": -1.84, "r²SCAN+rVV10": -2.3, "optB88-vdW": -2.03, "RPBE": 1.1, "range": "3.40 eV, 187% of their mean size (0.46 eV without RPBE)", "signs": "differ, but only by RPBE's"}, "clean": {"rev-vdW-DF2": -2.37, "r²SCAN+rVV10": -2.91, "optB88-vdW": -2.15, "RPBE": 0.31}}, "rise_of_the_top_from_the_clean_face_eV": {"rev-vdW-DF2": 0.53, "r²SCAN+rVV10": 0.61, "optB88-vdW": 0.12, "RPBE": 0.79, "range": "0.67 eV, 131% of their mean size (0.49 eV without RPBE)", "signs": "agree"}, "rates": {"about": "By transition-state theory, at kT/h over the highest in free energy of the top and the two sides, with no tunnelling, diffusion or count of equivalent paths. Where two fragments meet, a constant is per site, and is to be multiplied by both coverages. The adsorbate's atoms vibrate harmonically on a rigid slab, with imaginary modes and those under 50 cm⁻¹ raised to that, which understates the entropy of what is loosely bound. They leave out the layer's own vibrations and the entropy of its arrangements. The products apart have no energy here, so no rise to them is counted.", "°C": [200, 300, 400], "forward": {"rev-vdW-DF2_zero_point_change_to_the_top_eV": -0.12, "rev-vdW-DF2_prefactor_over_the_top_at_300_°C_per_s": "1.1e+13", "log10_rate_constant_per_s": {"rev-vdW-DF2": [4.8, 6.3, 7.3], "r²SCAN+rVV10": [4.2, 5.8, 6.9], "optB88-vdW": [6.6, 7.8, 8.6], "RPBE": [4.5, 6.1, 7.2], "range": [2.4, 2.0, 1.7], "range_without_RPBE": [2.4, 2.0, 1.7]}}, "from_the_gas": {"about": "Of an ideal gas that is trapped at every collision, and then either leaves or takes this step, on 15 sites a nm². It assumes a free way to where the path begins, which may be a ready hole in the layer, so the real chance may be orders of magnitude lower.", "collisions_per_site_and_s_at_10_Pa": [5100.0, 4600.0, 4300.0], "log10_chance_per_collision_if_the_way_in_is_free": {"rev-vdW-DF2": [0.0, 0.0, 0.0], "r²SCAN+rVV10": [0.0, 0.0, 0.0], "optB88-vdW": [0.0, 0.0, 0.0], "RPBE": [-17.4, -15.5, -14.1], "range": [17.4, 15.5, 14.1], "range_without_RPBE": [0.0, 0.0, 0.0]}}}, "in_rev-vdW-DF2": {"apart": {"Ru(C2H5)Cp(CO)2*": "Ru to 3 Ru; C to 3 Ru (×2); O to 1 Ru (×2)"}, "along_the_path": {"before": {"eV_against_the_top_on_the_structures_mesh": -0.46, "parting_Ru1–C2_Å": 2.21, "bonded": "Ru to 3 Ru; C to 3 Ru; O to 1 Ru; C to 1 Ru"}, "top": {"eV_against_the_top_on_the_structures_mesh": 0.0, "parting_Ru1–C2_Å": 2.48, "bonded": "Ru to 3 Ru; C to 1 Ru (×2); H to 1 Ru; C to 3 Ru; O to 1 Ru"}, "after": {"eV_against_the_top_on_the_structures_mesh": -1.04, "parting_Ru1–C2_Å": 3.8, "bonded": "Ru to 3 Ru; C to 2 Ru; H to 1 Ru; C to 3 Ru; O to 1 Ru; C to 1 Ru"}}, "at_the_top": {"bonds_to_the_slab_Å": {"Ru1–Ru(s)": [2.7, 2.86, 2.87], "C2–Ru(s)": [2.33], "H4–Ru(s)": [2.01], "C19–Ru(s)": [2.08, 2.1, 2.18], "O20–Ru(s)": [2.16], "C21–Ru(s)": [1.92]}, "own_bonds_Å": {"Ru1–C2": 2.48, "C2–H4": 1.16, "C2–C5": 1.52, "Ru1–C9": 2.26, "Ru1–C11": 2.25, "C9–C11": 1.43, "Ru1–C13": 2.22, "C11–C13": 1.43, "Ru1–C15": 2.21, "C13–C15": 1.43, "Ru1–C17": 2.23, "C9–C17": 1.43, "C15–C17": 1.43, "Ru1–C19": 2.12, "C19–O20": 1.28, "Ru1–C21": 2.11, "C21–O22": 1.23}, "bader_charge_e": -1.01, "bader_charges_e": {"Ru1": 0.64, "C2": -0.26, "C5": 0.04, "C9": -0.09, "C11": -0.08, "C13": -0.1, "C15": -0.09, "C17": -0.09, "C19": 0.28, "O20": -1.06, "C21": 0.56, "O22": -1.13}, "work_function_eV": {"the_layer_alone": 3.94, "with_it": 3.76}, "wavenumbers_cm-1": "303i 49 64 75 86 112 117 144 149 159 179 212 219 250 303 312 320 339 345 350 360 389 435 458 486 557 564 567 787 796 803 810 816 833 879 906 920 984 991 997 1044 1048 1059 1104 1139 1245 1285 1299 1337 1344 1350 1400 1408 1414 1419 1527 2172 2907 2953 2969 3006 3111 3131 3145 3149 3156", "to_the_nearest_spectators_Å": ["H3–H(l) 2.20", "H16–H(l) 2.29", "H6–H(l) 2.35"], "structure_Å": "Ru1 0.00 0.00 2.37; C2 -0.56 -2.41 2.34; H3 -1.43 -2.05 2.91; H4 -1.14 -3.14 1.64; C5 0.38 -3.24 3.20; H6 1.26 -3.59 2.63; H7 -0.15 -4.13 3.59; H8 0.76 -2.68 4.07; C9 -0.16 -0.06 4.62; H10 -0.62 -0.89 5.16; C11 -0.82 1.11 4.15; H12 -1.88 1.32 4.26; C13 0.13 1.93 3.47; H14 -0.06 2.89 2.99; C15 1.40 1.26 3.53; H16 2.32 1.61 3.09; C17 1.22 0.02 4.24; H18 1.99 -0.71 4.42; C19 1.61 -0.97 1.41; O20 2.58 -1.52 2.04; C21 -2.00 0.26 1.72; O22 -3.10 0.32 2.26; Ru(s) 0.15 -1.87 0.19; Ru(s) -1.18 0.52 0.00; Ru(s) 1.54 0.57 0.02; Ru(s) -1.15 -4.19 -0.08; Ru(s) 2.95 -1.88 -0.06; H(l) -3.58 -2.52 2.78; H(l) 2.61 3.84 2.67; H(l) 1.59 -5.87 3.07"}}, "notes": ["In RPBE the reactant lies above the free molecule at this structure, so barriers and rates from that state mean little there."], "doubts": ["The barrier to getting through the layer from the gas has no estimate here, and may be what limits this step."], "run_times": ["a search for a fragment's layers with the learned potential PET-MAD (226 atoms): 10,704 s on 16 vCPUs (Intel Xeon).", "anneals by molecular dynamics, and relaxations with a learned potential, and not DFT (135 atoms): 121 s on one shared H100.", "relaxations with a learned potential, and not DFT (135 atoms): 3 s on one shared H100.", "rev-vdW-DF2 relaxation of a slab in our DFT code, 4 runs (135 atoms): 210 to 1,874 s each on 16 vCPUs (AMD EPYC, Intel Xeon).", "rev-vdW-DF2 single point on a slab in our DFT code, with a search for lower electronic states, 3 runs (135 to 157 atoms): 62 to 3,025 s each on 16 vCPUs (AMD EPYC, Intel Xeon).", "a search for a fragment's poses with the learned potential PET-MAD (122 atoms): 853 s on 16 vCPUs (AMD EPYC).", "a search for a step's saddles with the learned potential PET-MAD, 2 runs (122 to 157 atoms): 1,216 to 4,953 s each on 16 vCPUs (AMD EPYC, Intel Xeon).", "a search for a fragment's poses among spectators with the learned potential PET-MAD (157 atoms): 1,832 s on 16 vCPUs (AMD EPYC).", "rev-vdW-DF2 search for a saddle and its ends in our DFT code, with the learned potential PET-MAD choosing the steps (157 atoms): 2,394 s on 16 vCPUs (AMD EPYC).", "r²SCAN+rVV10 single point on a slab in our DFT code, with a search for lower electronic states, 2 runs (135 to 157 atoms): 580 to 1,338 s each on 16 vCPUs (Intel Xeon).", "optB88-vdW single point on a slab in our DFT code, with a search for lower electronic states, 2 runs (135 to 157 atoms): 169 to 190 s each on 16 vCPUs (AMD EPYC, Intel Xeon).", "RPBE single point on a slab in our DFT code, with a search for lower electronic states, 2 runs (135 to 157 atoms): 105 to 370 s each on 16 vCPUs (AMD EPYC, Intel Xeon).", "rev-vdW-DF2 force constants of an adsorbate by finite differences in our DFT code, 4 runs (157 atoms): 1,460 to 5,691 s each on 16 vCPUs (AMD EPYC, Intel Xeon)."]}